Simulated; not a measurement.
{"formula": "Tl3Y2NpS6", "space_group": "C2/m", "property": "band gap", "method": {"name": "HSE06, without phonons or spin–orbit coupling", "program": "dft", "known_error": "We have no test on such magnets, and in our tests on four magnetic dioxides of actinides HSE06 missed the measured gap by 0.3 eV on average."}, "notes": ["Whether the gap is direct is judged in the zone of the magnetic cell, which is twice as large as the crystal's primitive cell and folds its bands.", "Spin–orbit coupling, which is left out, splits a partly filled f shell, and may change this gap markedly.", "The remaining notes are on the crystal's structure and ground state.", "A partly filled 5f shell has several states in r²SCAN, and a calculation can end in one that is up to 0.1 eV per atom above the lowest, with another gap and another ranking of the magnetic orders.", "The ground state's moments on neptunium are the spins alone, without the orbital moments that spin–orbit coupling brings. The real moments on neptunium, and their order, may be quite different, or they may vanish.", "r²SCAN puts the filled 5f levels of neptunium too high and the empty ones too low, so the real gap may be much wider than r²SCAN's.", "r²SCAN+rVV10 can choose the wrong magnetic order, or give one to a crystal that really has none."], "values": {"band_gap_eV": 2.34, "gap_type": "indirect, but nearly direct", "least_direct_gap_eV": 2.36, "band_gap_with_spin_orbit_eV": null}, "structure": {"cell": {"a": 6.995, "b": 12.112, "c": 7.785, "beta": 107.41}, "sites": [["Tl", "2a", 0, 0, 0], ["Tl", "4g", 0, 0.3343, 0], ["Y", "4h", 0, 0.1667, 0.5], ["Np", "2d", 0, 0.5, 0.5], ["S", "4i", 0.2272, 0, 0.7001], ["S", "8j", 0.2368, 0.3302, 0.7013]], "relaxed_in": "r²SCAN+rVV10", "starting_structure": "a calculated one from the Alexandria database"}, "ground_state": {"method": "r²SCAN+rVV10", "program": "dft", "energy_above_hull_meV_per_atom": 4, "band_gap_eV": 1.46, "band_gap_with_spin_orbit_eV": 1.16, "magnetic_order": "antiferromagnetic"}, "notes_on_the_results": {"notes": ["HSE06 with spin–orbit coupling isn't set up here for magnets. The change that the coupling makes in r²SCAN+rVV10 would leave a gap of 2.04 eV, but what it does to this partly filled shell there needn't hold in HSE06."]}, "run_times": {"this_property": ["HSE06 single point with band energies, 2 runs (24 atoms, 18 k-points, bands at 8 k-points, spin-polarised): 18 to 21 min each on 32 vCPUs (Intel Xeon).", "PBEsol+U single point, 2 runs (24 atoms, 6 k-points, spin-polarised): 31 to 80 s each on 4 vCPUs (Intel Xeon).", "PBEsol+U search for the lowest filling of the orbitals (24 atoms, 6 k-points, spin-polarised, light settings): 2.3 min on 4 vCPUs (Intel Xeon).", "Together these used 21 vCPU-hours."]}}